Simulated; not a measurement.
{"series": "Interstitial O, in a stack of amorphous HfO₂ between W(110) electrodes with 6.2 more O per nm², by its depth", "what_changes": "its depth", "about": "These values are gathered from the members' own records, and the series may have further members that aren't given here. A pair of members is compared in the methods that have both. The methods disagree on it if two put it in opposite orders, each by more than any stated margin, and it's otherwise too close to tell if one is within that margin. Signs are counted likewise. A percentage is null where the mean size is within the margin. Agreement between methods doesn't show that they're right.", "quantities": [{"quantity": "the formation energy at the electrode's Fermi level, with atoms from their elements, in eV", "methods_and_checks": ["Plane-wave PAW DFT, with waves that fade out about a cutoff of 510 eV and end at 561, a shifted 2×2×1 k-mesh and 0.2 eV of Gaussian smearing, extrapolated to none. The meta-GGA r²SCAN relaxed all the atoms, and so did the screened hybrid HSE06 for a defect that was put over 3.5 Å into the oxide. The other values, with the meta-GGA LAK's and the GGA PBEsol's, are single points on r²SCAN's structures. Each functional's last run had a search for lower electronic states, and a free spin unless a note says otherwise. A hybrid gives the oxide the widest gap of these, and is the least suited to the metal. Against 10 measured barriers for electrons, in stacks with stoichiometric interfaces, HSE06 was 1.34 eV off on average (42% of their size), mostly too low. That failed our check, as it did no better between like cases than predicting no change. Against 8 measured barriers for electrons, in stacks with oxidised interfaces, HSE06 was 0.80 eV off on average (25% of their size), mostly too low. That failed our check, as it did no better between like cases than predicting no change. A defect's shift of the barrier had the measured sign in 9 of 9 cases in HSE06, as a median over sites, though 7 of those medians were under 0.1 eV. No formation energy or size of a shift was checked. The members also differ in their sites' own bonding. The cell is neutral, so any charge on the defect comes from the electrodes, whose Fermi level sets it. Every value is for this cell's 8.8 × 10¹³ defects per cm², with no correction to a lone defect. Inside the oxide that density favours smaller charges, lowers a positive defect's levels and raises a negative one's. No value has vibrations or temperature. "], "members": [{"member": "3.4 Å inside the electrode from interface 1", "note": "In r²SCAN the bonding also changed over 5 Å from the defect (W78–O241), which is particular to this model, and the bands' shifts include that dipole.", "HSE06": 0.58, "LAK": 0.49, "r²SCAN": 0.08, "PBEsol": -0.14}, {"member": "1.3 Å from the electrode's outer plane at interface 1", "note": "In r²SCAN the bonding also changed over 5 Å from the defect (O125–Hf146), which is particular to this model, and the bands' shifts include that dipole.", "HSE06": -3.74, "LAK": -3.88, "r²SCAN": -4.01, "PBEsol": -3.99}, {"member": "8.5 Å from the electrode's outer plane at interface 1, in the amorphous HfO₂", "note": "Its charge state is −2 in HSE06, LAK and r²SCAN. In HSE06 and r²SCAN the bonding also changed over 5 Å from the defect (W66–O97, W74–O110, Hf122–O142 and Hf144–O202), which is particular to this model, and the bands' shifts include that dipole. By a continuum model that is good to about a factor of two, with a charge of −2 its periodic copies raise the formation energy by roughly 0.2 eV, against a lone defect's between the same electrodes.", "HSE06": -3.52, "LAK": -3.49, "r²SCAN": -3.76}, {"member": "1.4 Å from the electrode's outer plane at interface 2", "HSE06": -3.99, "LAK": -4.27, "r²SCAN": -4.33, "PBEsol": -4.17}], "agreement": {"margin": 0.05, "all methods": {"on_each_member's_sign": {"agree": 3, "disagree": 1}, "on_each_pair's_order": {"agree": 6, "disagree": 0}}, "LAK against HSE06": {"on_each_member's_sign": {"agree": 4, "disagree": 0}, "on_each_pair's_order": {"agree": 6, "disagree": 0}, "mean_difference": -0.12, "mean_absolute_difference_as_percent_of_the_mean_size": 4.6, "mean_absolute_difference_in_changes_between_members_as_percent_of_their_mean_size": 7.0}, "r²SCAN against HSE06": {"on_each_member's_sign": {"agree": 4, "disagree": 0}, "on_each_pair's_order": {"agree": 6, "disagree": 0}, "mean_difference": -0.337, "mean_absolute_difference_as_percent_of_the_mean_size": 11.4, "mean_absolute_difference_in_changes_between_members_as_percent_of_their_mean_size": 6.1}, "PBEsol against HSE06": {"on_each_member's_sign": {"agree": 2, "disagree": 1}, "on_each_pair's_order": {"agree": 3, "disagree": 0}, "mean_difference": -0.383, "mean_absolute_difference_as_percent_of_the_mean_size": 13.8, "mean_absolute_difference_in_changes_between_members_as_percent_of_their_mean_size": 11.8}}}, {"quantity": "the shift of the electron barrier at the nearer interface, in eV", "methods_and_checks": ["Plane-wave PAW DFT, with waves that fade out about a cutoff of 510 eV and end at 561, a shifted 2×2×1 k-mesh and 0.2 eV of Gaussian smearing, extrapolated to none. The meta-GGA r²SCAN relaxed all the atoms, and so did the screened hybrid HSE06 for a defect that was put over 3.5 Å into the oxide. The other values, with the meta-GGA LAK's and the GGA PBEsol's, are single points on r²SCAN's structures. Each functional's last run had a search for lower electronic states, and a free spin unless a note says otherwise. A hybrid gives the oxide the widest gap of these, and is the least suited to the metal. Against 10 measured barriers for electrons, in stacks with stoichiometric interfaces, HSE06 was 1.34 eV off on average (42% of their size), mostly too low. That failed our check, as it did no better between like cases than predicting no change. Against 8 measured barriers for electrons, in stacks with oxidised interfaces, HSE06 was 0.80 eV off on average (25% of their size), mostly too low. That failed our check, as it did no better between like cases than predicting no change. A defect's shift of the barrier had the measured sign in 9 of 9 cases in HSE06, as a median over sites, though 7 of those medians were under 0.1 eV. No formation energy or size of a shift was checked. The members also differ in their sites' own bonding. The cell is neutral, so any charge on the defect comes from the electrodes, whose Fermi level sets it. Every value is for this cell's 8.8 × 10¹³ defects per cm², with no correction to a lone defect. Inside the oxide that density favours smaller charges, lowers a positive defect's levels and raises a negative one's. No value has vibrations or temperature. "], "members": [{"member": "3.4 Å inside the electrode from interface 1", "note": "In r²SCAN the bonding also changed over 5 Å from the defect (W78–O241), which is particular to this model, and the bands' shifts include that dipole.", "HSE06": -0.04, "LAK": -0.03, "r²SCAN": -0.03, "PBEsol": -0.02}, {"member": "1.3 Å from the electrode's outer plane at interface 1", "note": "In r²SCAN the bonding also changed over 5 Å from the defect (O125–Hf146), which is particular to this model, and the bands' shifts include that dipole.", "HSE06": -0.05, "LAK": -0.03, "r²SCAN": -0.04, "PBEsol": -0.04}, {"member": "1.4 Å from the electrode's outer plane at interface 2", "HSE06": 0.02, "LAK": 0.01, "r²SCAN": 0.02, "PBEsol": 0.0}], "agreement": {"margin": 0.02, "all methods": {"on_each_member's_sign": {"agree": 1, "disagree": 0, "too_close_to_tell": 2}, "on_each_pair's_order": {"agree": 1, "disagree": 0, "too_close_to_tell": 2}}, "LAK against HSE06": {"on_each_member's_sign": {"agree": 2, "disagree": 0, "too_close_to_tell": 1}, "on_each_pair's_order": {"agree": 2, "disagree": 0, "too_close_to_tell": 1}, "mean_difference": 0.00667, "mean_absolute_difference_as_percent_of_the_mean_size": 36.4, "mean_absolute_difference_in_changes_between_members_as_percent_of_their_mean_size": 42.9}, "r²SCAN against HSE06": {"on_each_member's_sign": {"agree": 2, "disagree": 0, "too_close_to_tell": 1}, "on_each_pair's_order": {"agree": 2, "disagree": 0, "too_close_to_tell": 1}, "mean_difference": 0.00667, "mean_absolute_difference_as_percent_of_the_mean_size": 18.2, "mean_absolute_difference_in_changes_between_members_as_percent_of_their_mean_size": 14.3}, "PBEsol against HSE06": {"on_each_member's_sign": {"agree": 1, "disagree": 0, "too_close_to_tell": 2}, "on_each_pair's_order": {"agree": 1, "disagree": 0, "too_close_to_tell": 2}, "mean_difference": 0.00333, "mean_absolute_difference_as_percent_of_the_mean_size": 45.5, "mean_absolute_difference_in_changes_between_members_as_percent_of_their_mean_size": 57.1}}}]}